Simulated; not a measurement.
{"formula": "Ca2Al2Sn2O9", "space_group": "Pbcn", "property": "point defect", "of": {"defect": "Li on Ca's site"}, "method": {"name": "r²SCAN supercell at one k-point, searched from several starting structures in PBEsol, corrected for its size, and set against HSE06's band edges", "program": "VASP 6.6.1, with our DFT code for the band edges and the permittivity, and pydefect 0.10.1 for the correction", "known_error": "Twenty-four acceptors' levels were 0.26 eV from measured ones on average, and mostly too deep, and localised holes were up to 0.8 eV too deep; formation energies were 0.5 eV off for Schottky and Frenkel pairs, nearly all in halides, and a like calculation of neutral oxygen vacancies was 0.8 eV off."}, "notes": ["Charges from +1 to −1 were calculated, in a supercell of 120 atoms whose images lie 10.5 Å apart. There, at one mean-value k-point, away from Γ, VASP relaxed eleven defect structures with PBEsol, and then, with r²SCAN, the best at each charge that the defect held. A relaxation stops, often at its first step in the second functional, once it is predicted to gain under 4 meV more in the first or 8 meV in the second, and that gain is counted. One that runs out of steps may have up to 50 meV left. The size correction (after Kumagai and Oba) uses a static permittivity of 9.0 to 9.9 by axis.", "The remaining notes are on the crystal's structure and ground state.", "The gap in r²SCAN is typically 20 to 30% too narrow, by our tests."], "caution": "Some of these results are doubtful; see the notes after them.", "values": {"host_band_gap_eV": 4.84, "stable_charges": [0, -1], "further_charges_may_be_stable": true, "transition_levels": [{"charges": "0/-1", "above_valence_band_eV": 1.66, "below_conduction_band_eV": 3.17, "kind": "hole localised at the defect"}], "formation_energy_with_fermi_level_at_valence_band_top_eV": {"0": 2.13, "-1": 3.8}, "formation_energy_with_fermi_level_in_mid_gap_eV": 1.38, "growth_for_these_energies": {"favours_the_defect": "most", "chemical_potentials_from_elements_at_0_K_eV": {"Li": -2.91, "Ca": -5.79}, "in_equilibrium_with": ["O₂ gas at 1000 K and 1 bar", "solid SnO₂ from the Materials Project", "solid LiAlO₂ from the Materials Project"]}, "unpaired_electrons": {"0": 1, "-1": 0}, "capture_of_a_carrier": {"charge_before": 0, "captures": "electron", "zero_phonon_line_eV": 3.17, "relaxation_energy_eV": 1.22, "mean_phonon_energy_meV": 64, "huang_rhys_factor": 18.9, "classical_barrier_to_nonradiative_capture_eV": 0.78, "emission_peak_if_radiative_eV": 1.95, "emission_width_at_300_K_eV": 0.72}}, "structure": {"cell": {"a": 8.995, "b": 5.5, "c": 14.914}, "sites": [["Ca", "8d", 0.0669, 0.1376, 0.1459], ["Al", "8d", 0.1568, 0.3093, 0.5286], ["Sn", "8d", 0.1554, 0.3661, 0.834], ["O", "4c", 0, 0.4732, 0.25], ["O", "8d", 0.0146, 0.2279, 0.9259], ["O", "8d", 0.1618, 0.3089, 0.4095], ["O", "8d", 0.1674, 0.0353, 0.7723], ["O", "8d", 0.2271, 0.4199, 0.0717]], "relaxed_in": "r²SCAN", "starting_structure": "a measured one from the Crystallography Open Database"}, "ground_state": {"method": "r²SCAN", "program": "our DFT code", "energy_above_hull_meV_per_atom": 0, "magnetic_order": "none"}, "notes_on_the_results": {"notes": ["Aligned by the mean electrostatic potential, HSE06's valence-band top lies 0.83 eV below r²SCAN's, and its conduction-band bottom 0.21 eV above r²SCAN's, whose gap is 3.79 eV with the supercell's settings. These values leave out spin–orbit coupling, which hardly changes the ground state's gap. Unless it is said below, a deep level stays put while those edges move, so its depth changes by that edge's shift.", "At the level (0/−1) the hole is localised on a single O (one with 1 Al and 1 Sn neighbours). Its energy is taken from the orbital that it empties, in the distorted cell with that orbital filled, since r²SCAN would spread it out, and moves with the valence-band top from r²SCAN to HSE06. It isn't known whether the defect can turn positive, since no starting structure put a second hole into the first one's distortion.", "At a charge of −1, it has 3 O at 2.09 Å, where Ca had 7 O at 2.30 to 2.61 Å (of which 4 O are now 2.71 to 3.24 Å away), and lies 0.6 Å off the site. At a charge of 0 the defect has the localised hole. 81% of its orbital is on one O, with 6% on another O nearby. The first O's bond to Al, of 1.73 Å, lengthens by 0.08 Å, and its bond to Sn, of 1.99 Å, lengthens by 0.14 Å.", "At a charge of 0 the defect can capture an electron from the conduction-band bottom, which frees 3.17 eV. The atoms then move, by 2.2 amu^½ Å in mass-weighted distance, and give 1.22 eV to phonons, so the emission peaks at 1.95 eV. Of that relaxation, 0.32 eV is the correction for the cell's size, mostly for the ions' polarisation beyond it. The motion and its forces are only those within the cell. By the forces that set off that motion, the phonons' mean energy is 64 meV, and so the Huang–Rhys factor is 19. That makes the band 0.66 eV wide at half its height in the cold, and 0.72 eV at 300 K. The two states' parabolas cross 0.78 eV up, which is the classical barrier to capture without light. Any error in HSE06's gap passes into these energies. Stiff modes rule the phonons' mean energy, so the Huang–Rhys factor is a lower bound. In our tests in GaN, this method's emission peaks were 0.15 to 0.9 eV too low.", "By this method a hole also traps itself in the perfect crystal, by 0.80 eV, so no more than the rest of its depth binds it to the defect.", "With the Fermi level at the valence-band top, the formation energy is 3.19 eV at a charge of +1. By these runs that charge is never stable, and in a larger cell the defect may not keep it.", "O₂ is taken as no richer than at 1000 K and 1 bar, and all else is at 0 K. With the Fermi level less than 1.04 eV below the conduction-band bottom its energy is below zero, so it would form until it had pushed the Fermi level back.", "Only the nearest neighbours are listed, so longer bonds may be left out. HSE06 often makes so wide a gap too narrow, by a few tenths of an eV or, in the widest, by over 2 eV, so levels may lie further from one edge or both than is given, and one just inside the true gap may be missed. The edges' error also passes into the formation energies of charged states, and of those with a shallow or localised carrier."]}, "run_times": {"this_property": ["Our DFT code, HSE06 single point with band energies (60 atoms, 8 k-points, bands at 1 k-point): 2.9 min on 32 vCPUs (Intel Xeon).", "Our DFT code, r²SCAN single point with band energies (60 atoms, 30 k-points, bands at 4 k-points): 17 s on 16 vCPUs (Intel Xeon).", "Our DFT code, r²SCAN DFPT Γ-point phonons, permittivity and Born charges with their ground state (60 atoms, 12 k-points, further k-points of its own for the field's response): 10 s on one H100 GPU.", "pydefect, finite-size charge corrections, 25 runs: 2 to 5 s each on 4 vCPUs (AMD EPYC), summing to 76 s.", "Its runs, timed or not, include those on the perfect crystal, and any on an element, but not those behind its hull of competing phases."]}}